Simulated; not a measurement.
{"formula": "YAg2Si2", "space_group": "I4/mmm", "property": "electric field gradients and quadrupole couplings", "method": {"name": "r²SCAN", "program": "dft", "known_error": "In our tests on 74 crystals, 83 quadrupole couplings of various elements lay typically 10% from the measured ones, and within 25% four times in five, though small ones can be far off."}, "notes": ["The gradients are for atoms at rest. Vzz is the tensor's principal value of largest size."], "caution": "Some of these results are doubtful; see the notes after them.", "values": {"sites": {"Y": {"Vzz_1e21_V_per_m2": 2.32, "asymmetry": 0.0}, "Ag": {"Vzz_1e21_V_per_m2": -3.53, "asymmetry": 0.0, "Vzz_axis": "along c"}, "Si": {"Vzz_1e21_V_per_m2": 0.55, "asymmetry": 0.0}}}, "structure": {"cell": {"a": 4.131, "c": 10.765}, "sites": [["Y", "2a", 0, 0, 0], ["Ag", "4d", 0, 0.5, 0.25], ["Si", "4e", 0, 0, 0.394]], "relaxed_in": "r²SCAN", "starting_structure": "a calculated one from the Materials Cloud three-dimensional crystals database, as copied in the data set Massive Atomic Diversity"}, "ground_state": {"method": "r²SCAN", "program": "dft", "energy_above_hull_meV_per_atom": 0, "magnetic_order": "none"}, "notes_on_the_results": {"notes": ["By Löwdin's projections, Ag's d orbitals hold 9.74 electrons, and dxy + dx²−y² − (dxz + dyz)/2 − dz² is +0.03, with z along the axis of Vzz. These counts move charge from anions to cations, so they compare only between sites with like neighbours, and to about 0.03 electron. A positive imbalance makes Vzz more positive, but uneven p orbitals, which aren't counted, often outweigh it.", "At Y and Si, a coarser mesh of k-points may change the gradient by up to a quarter, or by 0.04 × 10²¹ V/m² where it is small."]}, "run_times": {"this_property": ["r²SCAN single point with electric field gradients, 2 runs (5 atoms): 6 s (2,048 k-points) and 11 s (4,608 k-points) on 4 vCPUs (AMD EPYC).", "r²SCAN single point (5 atoms, 972 k-points): 5 s on 4 vCPUs (AMD EPYC).", "Together these used 88 vCPU-seconds."]}}